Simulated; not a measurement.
{"what": "The passage of one F atom through monolayer h-BN with no defect.", "series": ["Non-metal atoms through monolayer h-BN with no defect (the atom changes)", "F atoms through openings in monolayer h-BN (the opening changes)", "F atoms through sheets with no defect (the sheet changes)"], "method": "Plane-wave PAW DFT in VASP 6.6.1, with Gaussian smearing of 0.01 eV, and a correction of the energy for the cell's dipole. Structures, and every value that names no other method, are from r²SCAN+rVV10 on Γ alone, at its own lattice constant. Structures, paths and vibrations are on quicker settings (450 eV, coarser grids and softer datasets), and the values under energies are single points at 500 eV. At each minimum and top the next lower total moment was tried too. So was the next higher, if the free guest and the empty sheet have that much, if moments were opposed, or if the gap for turning a spin was under 1.2 eV. Where a low-lying state had two or more unpaired electrons on separate atoms, one start with those opposed was tried as well. The values of HSE06+D3(BJ), rev-vdW-DF2, RPBE+D3(0) are single points at those structures, from r²SCAN+rVV10's lowest spin state and any of another total within 0.4 eV, and not their own minima or saddles. D3 is added by the library dftd3, with no three-body term. The periodic cell is neutral, with one guest, and the sheet free-standing, with no substrate or field. Spin is collinear, with no spin–orbit coupling. Energies are static, with no zero-point or thermal terms, except where they say so.", "search": "The learned potential PET-MAD-S 1.6 proposed the structures: it dropped the atom on up to ten spots of each face (or of one, where they're alike) and put it at 16 random places in the sheet, all within 2.3 Å of the cell's middle, and relaxed 4 ways through, of which 1 had its minima relaxed in DFT. The minima and tops given here were then relaxed in r²SCAN+rVV10, with every atom free and the cell fixed, by our own optimiser. A hop's images were roughly relaxed across it, each with a spring to its proposed place, and its saddle was then converged with no spring. A saddle's order was tested only in the guest's own vibrations. The atom was also dropped on any of the usual sites that those lacked in r²SCAN+rVV10 itself, and straight over the potential's best landing if that lay within the sheet and no other drop had reached it. The path is the lowest over all those hops, which may be joined through copies by symmetry. Hops that looked far lower than the highest weren't climbed. No path was tried on which the atom stays behind in place of one of the sheet's, or carries one away, so a lower route may exist.", "lab_check": "This kind missed its only measured barrier: r²SCAN+rVV10 gives 4.2 eV for H through flat graphene, four times the 1.0 eV that one lab infers for it (Sun et al., arXiv:1912.09220), perhaps of another process. H's binding to graphene is within 3% of a value inferred from its lifetime on graphite, and Si's bond in graphene's vacancy within 4% of its imaged length. Six of seven observed sites or moments are right. The exception is H on h-BN, which is seen on B in a thin film, and here rests unbonded. Nothing is checked for the chalcogenides, or for a barrier at a defect.", "known_errors": "The search can miss a lower path or minimum. Two random cases that were searched again, harder and from another seed, gave the same within 1 meV, which is too few to say how often. The cell's size is still untested for atoms. The other functionals are at the main one's lattice constant, so part of their spread is strain. In graphene and h-BN, RPBE gains about 0.8 eV for each Å by which the sheet's bonds lengthen in all, which can be most of a low barrier, and rev-vdW-DF2 a third of that. ", "definitions": "A minimum counts if the guest has pulled none of the sheet's atoms from its place, or else only where no other was found. A landing is the lowest such one that an atom dropped from that side relaxed into, which can lie within the sheet, or any lower one on the paths at over 0.5 Å from the middle on that side, if the way from there has the same top. A barrier is the path's top over that landing, so it leaves out the energy to get away again afterwards. The binding energy is the free atom's and the empty sheet's, less that of the deepest minimum that counts, which needn't lie on the path. A height is over the sheet's middle plane, as that lies about the atom. ", "empty_sheet": {"cell": "B36N36", "lattice_constant_A": 2.498, "faces_are_alike": true, "widest_straight_channel_radius_to_the_nuclei_A": 1.44, "buckling_A": 0.01, "cell_moment_muB": 0, "gap_between_the_cells_levels_at_Γ_eV": {"r²SCAN+rVV10": 5.18, "HSE06+D3(BJ)": 5.65}}, "free_atom_moment_muB": {"r²SCAN+rVV10": 1.0, "HSE06+D3(BJ)": 1.0, "rev-vdW-DF2": 1.0, "RPBE+D3(0)": 1.0}, "outcome": "In r²SCAN+rVV10 the top lies 3.7 eV over the free atom, so a landed atom leaves the sheet more easily than it passes, unless leaving has as high a barrier, which wasn't calculated.", "energies": {"barrier_from_above_eV": {"r²SCAN+rVV10": 5.32, "HSE06+D3(BJ)": 5.2, "rev-vdW-DF2": 5.49, "RPBE+D3(0)": 5.37}, "binding_energy_eV": {"r²SCAN+rVV10": 1.63, "HSE06+D3(BJ)": 1.09, "rev-vdW-DF2": 2.08, "RPBE+D3(0)": 1.8}, "top_over_the_free_atom_eV": {"r²SCAN+rVV10": 3.69, "HSE06+D3(BJ)": 4.11, "rev-vdW-DF2": 3.41, "RPBE+D3(0)": 3.58}, "deepest_minimum_over_half_a_molecule_of_F₂_eV": {"r²SCAN+rVV10": -0.79, "HSE06+D3(BJ)": -0.33, "rev-vdW-DF2": -0.91, "RPBE+D3(0)": -0.82}, "top_over_half_a_molecule_of_F₂_eV": {"r²SCAN+rVV10": 4.53, "HSE06+D3(BJ)": 4.87, "rev-vdW-DF2": 4.59, "RPBE+D3(0)": 4.55}}, "agreement": {"barrier_from_above": "The 4 functionals span 0.29 eV (5% of r²SCAN+rVV10's value), and agree on the sign.", "binding_energy": "The 4 functionals span 0.99 eV (61% of r²SCAN+rVV10's value), and agree on the sign.", "top_over_the_free_atom": "The 4 functionals span 0.70 eV (19% of r²SCAN+rVV10's value), and agree on the sign."}, "the_guest's_vibrations_per_cm": {"about": "Harmonic, and negative where imaginary. The sheet is held still, so the top's lowest, which is taken as the one along the path, can be real. Those under about 100, or 200 for H, are within the noise.", "at_the_landing_from_above": [185, 267, 590], "at_the_top": [-232, 419, 947]}, "what_zero_point_energy_would_add_to_the_barrier_eV": 0.02, "rates": {"about": "Passages a second of an atom at the upper landing, by harmonic transition-state theory with no tunnelling: the prefactor times exp(−barrier/kT). The prefactor has only the guest's own vibrations and zero-point energy, with the sheet held still and soft or imaginary modes taken as at least 50 cm⁻¹, so it's rough, by a factor of ten or more. It leaves out getting away on the far side, and the atom's leaving, pairing or etching the sheet by easier ways.", "at_25_C": {"log10_of_the_prefactor_per_s": 12.1, "log10_of_the_rate_per_s": {"r²SCAN+rVV10": -77.8, "HSE06+D3(BJ)": -75.8, "rev-vdW-DF2": -80.7, "RPBE+D3(0)": -78.6}, "spread_in_decades": 4.9}, "at_400_C": {"log10_of_the_prefactor_per_s": 12.3, "log10_of_the_rate_per_s": {"r²SCAN+rVV10": -27.5, "HSE06+D3(BJ)": -26.6, "rev-vdW-DF2": -28.8, "RPBE+D3(0)": -27.9}, "spread_in_decades": 2.2}}, "landing_from_above": {"height_A": 1.79, "nearest_neighbours_A": {"B": [1.44]}, "moment_in_the_guest's_paw_sphere_muB": 0.03, "guest_bader_charge_e": -0.84, "largest_move_of_a_sheet_atom_A": 0.69, "cell_moment_muB": {"r²SCAN+rVV10": 1.0, "HSE06+D3(BJ)": 1.0, "rev-vdW-DF2": 1.0, "RPBE+D3(0)": 1.0}, "gap_between_the_cells_levels_at_Γ_eV": {"r²SCAN+rVV10": 0.05, "HSE06+D3(BJ)": 0.39}}, "top_of_the_path": {"height_A": -0.22, "nearest_neighbours_A": {"B": [1.3]}, "moment_in_the_guest's_paw_sphere_muB": 0.03, "guest_bader_charge_e": -0.85, "largest_move_of_a_sheet_atom_A": 1.92, "sheet_bonds_opened": ["B–N from 1.44 to 3.30 Å"], "cell_moment_muB": {"r²SCAN+rVV10": 1.0, "HSE06+D3(BJ)": 1.0, "rev-vdW-DF2": 1.0, "RPBE+D3(0)": 1.0}, "gap_between_the_cells_levels_at_Γ_eV": {"r²SCAN+rVV10": 3.34, "HSE06+D3(BJ)": 4.29}, "energy_of_deforming_the_sheet_alone_eV": 8.7}, "path": {"about": "From above to below, in r²SCAN+rVV10 on the quicker settings. Energies count from the landing from above, and the images' include the smearing's entropy. Images are only roughly relaxed, on springs, and can lie a few per cent over a saddle. Of two humps in a hop that mirror each other only one was climbed.", "steps": [{"minimum_eV": 0.0, "height_A": 1.79, "nearest_neighbours_A": {"B": [1.44]}}, {"hop": "climbed", "top_eV": 5.31, "images_height_A": [1.79, 1.8, 1.7, 1.51, 1.13, 0.59, -0.22, -1.03, -1.43, -1.59, -1.78, -1.79], "images_eV": [0.0, 0.04, 0.36, 1.27, 2.2, 3.86, 5.31, 4.11, 2.92, 1.66, 0.15, 0.0], "images_cell_moment_muB": [1.0, 1.0, 1.0, 1.0, 1.0, 1.0, 1.0, 1.0, 1.0, 1.0, 1.0, 1.0]}, {"minimum_eV": 0.0, "height_A": -1.79, "nearest_neighbours_A": {"B": [1.44]}}]}, "structures": {"about": "Cartesian positions in Å, from r²SCAN+rVV10, of the guest and then of 24 of the sheet's atoms about its way.", "cell": [[14.99, 0.0, 0.0], [-7.495, 12.982, 0.0], [0.0, 0.0, 14.0]], "empty": ["B 0.00 1.44 0.00", "N 1.25 0.72 0.00", "B -1.25 3.61 0.00", "N 0.00 2.88 0.00", "B 2.50 -2.88 0.00", "B 1.25 -0.72 0.00", "N 2.50 -1.44 0.00", "B 2.50 1.44 0.00", "N 3.75 0.72 0.00", "B 1.25 3.61 0.00", "N 2.50 2.88 0.00", "B 3.75 -0.72 0.00", "N -3.75 0.72 0.00", "B -2.50 -2.88 0.00", "N -1.25 -3.61 0.00", "B -3.75 -0.72 0.00", "N -2.50 -1.44 0.00", "B -2.50 1.44 0.00", "N -1.25 0.72 0.00", "N -2.50 2.88 0.00", "B 0.00 -2.88 0.00", "N 1.25 -3.61 0.00", "B -1.25 -0.72 0.00", "N 0.00 -1.44 0.00"], "landing_from_above": ["F -0.11 1.50 2.13", "B -0.01 1.45 0.69", "N 1.26 0.71 0.29", "B -1.25 3.60 0.09", "N 0.00 2.90 0.20", "B 2.50 -2.88 -0.01", "B 1.26 -0.70 0.16", "N 2.50 -1.44 0.04", "B 2.48 1.43 0.16", "N 3.75 0.72 0.04", "B 1.24 3.60 0.10", "N 2.50 2.88 0.12", "B 3.75 -0.72 0.02", "N -3.75 0.72 -0.01", "B -2.50 -2.88 -0.04", "N -1.25 -3.60 -0.02", "B -3.74 -0.72 -0.03", "N -2.50 -1.44 -0.02", "B -2.49 1.44 0.09", "N -1.26 0.71 0.20", "N -2.50 2.89 0.08", "B 0.00 -2.88 0.03", "N 1.25 -3.60 0.00", "B -1.25 -0.72 0.10", "N 0.00 -1.44 0.12"], "top_of_the_path": ["F -0.57 1.11 -0.52", "B 0.31 1.62 0.29", "N 1.35 0.71 0.50", "B -1.22 3.55 -0.04", "N 0.04 2.98 0.49", "B 2.49 -2.86 -0.13", "B 1.22 -0.67 -0.04", "N 2.47 -1.41 0.01", "B 2.59 1.45 0.59", "N 3.80 0.72 0.43", "B 1.30 3.68 0.58", "N 2.54 2.91 0.67", "B 3.74 -0.71 0.22", "N -3.83 0.68 -0.41", "B -2.52 -2.90 -0.19", "N -1.25 -3.58 -0.26", "B -3.81 -0.76 -0.30", "N -2.57 -1.50 -0.41", "B -2.64 1.33 -0.91", "N -1.93 0.33 -1.76", "N -2.43 2.79 -0.51", "B -0.01 -2.81 -0.35", "N 1.24 -3.56 -0.25", "B -1.42 -0.79 -0.91", "N -0.04 -1.33 -0.51"]}, "run_times": ["r²SCAN+rVV10 relaxations of the perfect sheet's unit in VASP, at eight lattice constants (2 atoms): 412 s on 8 vCPUs (AMD EPYC).", "r²SCAN+rVV10 relaxation in VASP, with any trials of other spin states, 6 runs (72 to 73 atoms): 275 to 4,190 s each on 16 vCPUs (AMD EPYC, Intel Xeon).", "a search for resting places and paths, by the learned potential PET-MAD-S 1.6 (73 atoms): 372 s on 8 vCPUs (AMD EPYC).", "r²SCAN+rVV10 relaxation of one image across its path, in VASP, 11 runs (73 atoms): 554 to 3,545 s each on 16 vCPUs (AMD EPYC, Intel Xeon).", "r²SCAN+rVV10 search for a saddle in VASP, with the guest's vibrations and any trials of other spin states there (73 atoms): 1,821 s on 16 vCPUs (AMD EPYC).", "single points in VASP, with any trials of other spin states, by r²SCAN+rVV10, rev-vdW-DF2, RPBE+D3(0), 3 runs (72 to 73 atoms): 446 to 1,444 s each on 16 vCPUs (AMD EPYC).", "single points in VASP, with any trials of other spin states, by r²SCAN+rVV10, HSE06+D3(BJ), 3 runs (72 to 73 atoms): 623 to 751 s each on 32 vCPUs (Intel Xeon).", "single points in VASP, with any trials of other spin states, by r²SCAN+rVV10 (72 atoms): 1,151 s on 16 vCPUs (AMD EPYC).", "the guest's vibrations by finite differences, in r²SCAN+rVV10, in VASP (73 atoms): 1,254 s on 16 vCPUs (AMD EPYC).", "single points in VASP, with any trials of other spin states, by r²SCAN+rVV10, rev-vdW-DF2, RPBE+D3(0), 2 runs (1 to 2 atoms): 164 to 590 s each on 8 vCPUs (AMD EPYC).", "single points in VASP, with any trials of other spin states, by r²SCAN+rVV10, HSE06+D3(BJ), 2 runs (1 to 2 atoms): 159 to 284 s each on 8 vCPUs (AMD EPYC).", "single points in VASP, with any trials of other spin states, by r²SCAN+rVV10 (1 atoms): 207 s on 8 vCPUs (AMD EPYC).", "r²SCAN+rVV10 relaxation in VASP, with any trials of other spin states (2 atoms): 161 s on 8 vCPUs (Intel Xeon)."]}